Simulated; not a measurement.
{"formula": "PtN2", "space_group": "Pa-3", "property": "point defect", "of": {"defect": "O on N's site"}, "method": {"name": "DD-RSH-CAM supercell at one k-point, with the atoms held where r²SCAN left them after a search in PBEsol, and corrected for its size", "program": "VASP 6.6.1, with our DFT code for the band gap and the permittivities, our DFT code for the step to the valence-band top, and pydefect 0.10.1 for the correction", "known_error": "Seventeen donors' levels were 0.19 eV from measured ones on average, but the six deeper than 0.1 eV were 0.4 off and the worst 1.7. Any check of this hybrid's levels against measurement, here or in the notes, used r²SCAN's step from the supercell's highest filled level to the valence-band top. None was repeated with the hybrid's own step, which is used here. That step is calculated in our DFT code, and is taken to be the same in VASP."}, "notes": ["Charges from +1 to −1 were calculated, in a supercell of 96 atoms whose images lie 9.6 Å apart. There, at one mean-value k-point, away from Γ, VASP relaxed ten defect structures with PBEsol, and then, with r²SCAN, the best at each charge that the defect held. A relaxation stops, often at its first step in the second functional, once it is predicted to gain under 4 meV more in the first or 8 meV in the second, and that gain is counted. One that runs out of steps may have up to 50 meV left. The size correction (after Kumagai and Oba) uses a static permittivity of 19.2.", "Only the nearest neighbours are listed, so longer bonds may be left out.", "The remaining notes are on the crystal's structure and ground state.", "The gap in r²SCAN is typically 20 to 30% too narrow, by our tests."], "caution": "The crystal's structure or ground state is in some doubt; see the notes after the results.", "values": {"host_band_gap_eV": 2.06, "stable_charges": [1, 0], "transition_levels": [{"charges": "+1/0", "above_valence_band_eV": 1.4, "below_conduction_band_eV": 0.65}]}, "structure": {"cell": {"a": 4.82}, "sites": [["Pt", "4a", 0, 0, 0], ["N", "8c", 0.4151, 0.4151, 0.4151]], "relaxed_in": "r²SCAN", "starting_structure": "a calculated one from the Open Quantum Materials Database"}, "ground_state": {"method": "r²SCAN", "program": "our DFT code", "energy_above_hull_meV_per_atom": 359, "magnetic_order": "none"}, "notes_on_the_results": {"notes": ["VASP then ran DD-RSH-CAM on three of the defect's structures and on the perfect cell, with the atoms held. Those are the states that were stable in r²SCAN or might become so, and the hybrid hasn't tested any other charge. The valence-band top is the perfect cell's highest level, moved by DD-RSH-CAM's own step from its k-point to the true top, and the gap of 2.1 eV is DD-RSH-CAM's by our DFT code. These values leave out spin–orbit coupling, which narrows the ground state's gap by 0.02 eV. The step from the perfect cell's highest filled level to the valence-band top is 0.51 eV, by two DD-RSH-CAM runs in our DFT code on r²SCAN's structures: the perfect supercell at its one k-point, and the crystal's own cell on a k-mesh. Having only one k-point shifts that level, usually downwards through the exact exchange, and counting the step from it cancels that error. DD-RSH-CAM's share of exact exchange falls from 100% at short range to 6% at long range, which is the inverse of the crystal's electronic permittivity, and is half way between at 0.3 Å. Where a band edge is made of d levels whose shell isn't full, DD-RSH-CAM's gap can be far too wide: by 1 to 3 eV in the monoxides from MnO to NiO (Liu et al., 2020, J. Phys.: Condens. Matter 32, 015502). In our tests it is 0.7 eV too wide in TiO₂, whose shell is empty, and in LiCoO₂, whose cobalt has no moment, it is 6.5 eV where HSE06 gives 4.2.", "As the Fermi level rises through the gap, the defect's charge goes from +1 to 0. (+1/0) lies 1.40 eV above the valence-band top and 0.65 eV below the conduction-band bottom. No negative state was found to be stable in the gap (though the crossing (0/−1) lies only 0.22 eV inside the conduction band).", "Counting from the valence-band top, the study from r²SCAN's energies, in HSE06's gap of 2.4 eV, has (+1/0) at 1.50 eV; (0/−1) at 2.44 eV. That puts (+1/0) 0.95 eV and (0/−1) 0.01 eV below HSE06's conduction-band bottom. That study's figures are by VASP.", "At a charge of +1, it has 1 N at 1.49 Å, where N had 1 N at 1.42 Å. At a charge of 0, with one unpaired electron and 68% of the atoms' spin on one N, it has 3 Pt at 2.03 Å and 1 N at 2.10 Å, where N had 1 N at 1.42 Å and 3 Pt at 2.08 Å, and lies 0.3 Å off the site.", "The remaining notes are on the crystal's structure and ground state.", "Learned potentials relaxed some other structures of this formula and put them higher, and DFT didn't calculate them, so one may still be lower."]}, "run_times": {"this_property": ["Our DFT code, r²SCAN DFPT permittivity and Born charges with their ground state (12 atoms, 128 k-points, 432-point k-mesh for the density and further k-points of its own for the field's response): 38 s on 4 vCPUs (AMD EPYC).", "Our DFT code, RPA@r²SCAN dielectric matrix at one q-point with its ground state (12 atoms, 4 k-points, 1,005 empty bands, 150 eV screening cutoff): 5 s on 16 vCPUs (AMD EPYC).", "Our DFT code, DD-RSH-CAM single point (12 atoms, 5×5×5 k-mesh): 16 s on 16 vCPUs (AMD EPYC).", "Our DFT code, DD-RSH-CAM's screened stand-in single point with band energies (12 atoms, 5×5×5 k-mesh, bands at 2 k-points): 32 s on 16 vCPUs (AMD EPYC).", "Our DFT code, r²SCAN single point (12 atoms, 5×5×5 k-mesh): 3 s on 4 vCPUs (AMD EPYC 9R45).", "Our DFT code, HSE06 single point with band energies (12 atoms, 5×5×5 k-mesh, bands at 2 k-points): 32 s on 16 vCPUs (AMD EPYC).", "Our DFT code, r²SCAN single point with band energies (12 atoms, 250 k-points, bands at 4 k-points): 4 s on 4 vCPUs (AMD EPYC 9R45).", "Our DFT code, r²SCAN DFPT Γ-point phonons, permittivity and Born charges with their ground state (12 atoms, 128 k-points, 432-point k-mesh for the density and further k-points of its own for the field's response): 42 s on 4 vCPUs (AMD EPYC 9R45).", "pydefect, finite-size charge corrections, 11 runs: 3 to 4 s each on 4 vCPUs (AMD EPYC), summing to 40 s.", "Our DFT code, DD-RSH-CAM single point of the perfect supercell for the step to the valence-band top (96 atoms, 1 k-point): 64 s on 16 vCPUs (Intel Xeon).", "Our DFT code, DD-RSH-CAM single point with band edges for the step to the valence-band top (12 atoms, 125 k-points): 30 s on 16 vCPUs (Intel Xeon).", "Its runs, timed or not, include those on the perfect crystal, and the semilocal search for the defect's structures."]}}